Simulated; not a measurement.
{"material": "amorphous Hf₃₅Al₃₃Si₃₂ oxide", "family": "amorphous high-κ oxides", "design": {"base": "Al", "second": "Hf", "second_percent": 35, "third": "Si", "third_percent": 32, "fourth": null, "fourth_percent": 0, "nitrogen": 0}, "nominal_atomic_percent": {"Al": 11.64, "Hf": 12.35, "O": 64.73, "Si": 11.29}, "method": "One cell of this glass, which learned potentials quenched from the melt and DFT then relaxed. One cell's values scatter about the glass's. Springs kept the hot anions from pairing. So fast a quench leaves more disorder than a real glass has, and the composition may really crystallise or unmix. VASP then calculated the cells in r²SCAN+rVV10 at one k-point, without spin. A cell counts as relaxed if no force is over 0.15 eV/Å. A learned potential proposes how the ions follow a strain or a field, and directions in which it slides are pinned. That can leave one cell's modulus a fifth too high. The moduli are Voigt's averages, an upper bound. Neighbours are counted within 1.32 times the cation's usual distance to its three nearest anions, and their means are over the cations. The mean bond length averages each kind of bond's median. The formation energy is from the elements' crystals and molecules, whose runs had their own cutoff and k-meshes, with no correction. The electrons' responses are plain r²SCAN's. The spectrum is of independent electrons on a finer mesh, with the empty bands raised by HSE06's shift. Tauc's line is fitted where α is 30,000 to 200,000 per cm, and no gap is given where it ends well below the cells' lowest transitions. The index is at 633 nm, from ε∞ in a finite field, with that spectrum's dispersion.", "check_against_measurements": {"summary": "Against measurements on dense films and bulk glasses of oxides and oxynitrides, this method's mean error, and its root-mean-square error in a change, were: density 1% low and 5% (45 cases); Young's modulus 18% low and 21% (29 cases); index 1% high and 3% (34 cases); dielectric constant κ 3% low and 37% (76 cases); Tauc gap 13% low and 23% (31 cases, and 1 with no value). Over amorphous materials of all sorts, they were 1% high and 2% for 50 bond lengths, and 1% high and 13% for 53 coordination numbers. No formation energy or thermal conductivity was compared.", "properties": {"density": {"bar": "met", "least_change_taken_as_resolved": "12%"}, "Young's modulus": {"bar": "missed, with an error in a change of 21% (23% among films), against a bar of 11% and 64% for predicting no change", "least_change_taken_as_resolved": "26%"}, "refractive index": {"bar": "missed, with an error in a change of 4.1% among films, against a bar of 3.5% and 19% for predicting no change", "least_change_taken_as_resolved": "7%"}, "dielectric constant κ": {"bar": "missed, with an error in a change of 37% (45% among films), against a bar of 15% and 90% for predicting no change", "least_change_taken_as_resolved": "57%"}, "Tauc gap": {"bar": "missed, with an error in a change of 23%, against a bar of 9% and 39% for predicting no change", "least_change_taken_as_resolved": "26%"}, "mean bond length": {"bar": "missed, with an error in a change of 2.7% among films, against a bar of 2% and 22% for predicting no change", "least_change_taken_as_resolved": "4%"}, "mean coordination number": {"bar": "missed, with an error in a change of 13% (15% among films), against a bar of 10% and 69% for predicting no change", "least_change_taken_as_resolved": "17%"}}}, "atoms_in_the_cell": {"Al": 10, "Hf": 13, "O": 63, "Si": 11}, "density_g_per_cm3": 5.604, "youngs_modulus_gpa": 132.501, "mean_coordination": 5.147, "mean_bond_length_angstrom": 1.908, "formation_energy_ev_per_atom": -3.308, "bulk_modulus_gpa": 91.846, "shear_modulus_gpa": 52.598, "failures": [], "structure_from_the_learned_potential": {"cubic_cell_side_angstrom": 10.559, "positions_angstrom": {"Al": [[9.547, 9.539, 4.626], [10.059, 7.823, 10.512], [4.855, 3.549, 10.34], [6.628, 6.255, 0.624], [5.522, 4.678, 5.429], [5.425, 9.72, 7.627], [7.663, 4.898, 3.239], [7.85, 7.402, 8.871], [10.006, 2.99, 8.385], [1.368, 2.876, 5.855]], "Hf": [[4.125, 4.633, 2.723], [1.632, 10.046, 0.543], [4.896, 6.918, 8.461], [2.142, 8.104, 8.084], [9.333, 10.004, 7.504], [5.008, 8.692, 1.476], [7.206, 4.55, 7.856], [8.402, 2.507, 5.479], [9.461, 4.76, 0.533], [3.931, 2.722, 7.581], [2.289, 5.779, 5.746], [2.074, 8.279, 3.121], [2.076, 6.596, 0.554]], "O": [[1.108, 8.459, 9.811], [4.922, 3.133, 6.053], [8.588, 6.375, 7.521], [1.536, 7.152, 4.545], [0.216, 6.151, 10.428], [5.339, 0.097, 3.427], [4.545, 2.67, 3.072], [10.518, 1.401, 2.984], [7.682, 4.987, 1.458], [5.295, 7.396, 0.032], [0.668, 8.124, 1.573], [2.226, 0.359, 9.428], [3.005, 6.578, 9.363], [4.074, 8.609, 3.575], [7.275, 1.455, 9.914], [3.88, 5.24, 4.678], [10.298, 0.157, 0.697], [3.373, 6.975, 6.889], [0.691, 9.711, 4.23], [1.15, 4.173, 4.511], [7.389, 10.475, 7.758], [7.757, 2.399, 7.519], [0.985, 9.761, 7.384], [8.619, 8.961, 3.305], [10.018, 5.79, 5.3], [4.001, 8.901, 8.389], [4.914, 1.958, 0.399], [10.319, 5.306, 2.434], [4.835, 9.865, 5.987], [1.487, 1.984, 0.867], [3.075, 8.631, 0.986], [2.289, 4.489, 0.992], [2.181, 10.495, 2.516], [9.437, 8.409, 6.076], [1.829, 1.578, 4.753], [8.066, 6.435, 3.912], [5.139, 4.867, 0.916], [6.556, 7.499, 2.143], [8.815, 4.112, 9.132], [6.418, 8.241, 8.114], [5.978, 4.766, 3.645], [9.525, 2.829, 0.995], [9.163, 0.421, 5.626], [6.452, 8.461, 4.575], [8.994, 3.802, 3.936], [5.251, 0.991, 8.085], [2.436, 4.008, 6.787], [6.836, 1.915, 4.521], [2.151, 1.655, 7.227], [10.326, 1.127, 8.399], [6.853, 1.654, 2.021], [8.383, 7.059, 0.077], [6.686, 5.945, 9.299], [3.248, 3.271, 9.565], [5.607, 5.648, 6.984], [10.245, 3.032, 6.59], [5.618, 3.53, 8.745], [0.722, 6.838, 7.222], [7.364, 4.248, 5.865], [5.939, 10.127, 0.591], [9.217, 8.624, 8.958], [0.685, 3.553, 9.508], [3.04, 6.47, 2.339]], "Si": [[6.841, 1.337, 8.364], [1.352, 0.614, 8.126], [10.465, 1.623, 1.371], [7.481, 7.836, 3.477], [1.915, 3.301, 10.503], [1.229, 0.617, 3.672], [6.263, 1.145, 0.605], [5.154, 9.427, 4.509], [9.803, 6.821, 6.508], [5.809, 1.67, 3.299], [10.322, 4.847, 3.974]]}}, "structure_relaxed_by_dft": {"cubic_cell_side_angstrom": 10.501, "positions_angstrom": {"Al": [[9.497, 9.486, 4.609], [10.013, 7.821, 10.463], [4.93, 3.421, 10.303], [6.533, 6.155, 0.655], [5.452, 4.627, 5.411], [5.45, 9.72, 7.622], [7.595, 4.841, 3.265], [7.802, 7.356, 8.874], [9.932, 2.969, 8.314], [1.363, 2.891, 5.791]], "Hf": [[4.05, 4.6, 2.72], [1.662, 10.036, 0.512], [4.857, 6.901, 8.434], [2.149, 8.143, 8.02], [9.15, 9.996, 7.489], [4.972, 8.615, 1.515], [7.246, 4.564, 7.782], [8.364, 2.481, 5.435], [9.393, 4.812, 0.548], [3.856, 2.673, 7.521], [2.247, 5.786, 5.746], [2.038, 8.245, 3.097], [2.069, 6.578, 0.523]], "O": [[1.109, 8.452, 9.747], [4.875, 3.066, 6.006], [8.538, 6.349, 7.502], [1.467, 7.104, 4.5], [0.226, 6.143, 10.318], [5.299, 0.066, 3.397], [4.482, 2.632, 3.033], [10.465, 1.405, 2.948], [7.622, 4.936, 1.489], [5.221, 7.305, 0.063], [0.651, 8.089, 1.555], [2.225, 0.366, 9.301], [2.968, 6.565, 9.267], [4.041, 8.527, 3.586], [7.279, 1.421, 9.885], [3.83, 5.206, 4.671], [10.25, 0.155, 0.67], [3.371, 7.012, 6.815], [0.699, 9.681, 4.224], [1.168, 4.169, 4.446], [7.231, 0.047, 7.724], [7.799, 2.43, 7.473], [0.919, 9.715, 7.297], [8.589, 8.896, 3.275], [9.974, 5.732, 5.318], [4.016, 8.882, 8.379], [4.897, 1.819, 0.407], [10.275, 5.334, 2.409], [4.801, 9.819, 5.981], [1.52, 1.953, 0.823], [3.055, 8.589, 0.972], [2.264, 4.468, 0.958], [2.194, 10.439, 2.498], [9.345, 8.375, 6.057], [1.862, 1.614, 4.687], [8.039, 6.375, 3.925], [5.123, 4.775, 0.905], [6.504, 7.402, 2.16], [8.813, 4.131, 9.089], [6.42, 8.196, 8.076], [5.906, 4.734, 3.627], [9.52, 2.863, 0.947], [9.077, 0.424, 5.589], [6.431, 8.41, 4.572], [8.963, 3.778, 3.9], [5.113, 1.002, 8.069], [2.408, 4.014, 6.756], [6.766, 1.908, 4.513], [2.091, 1.652, 7.125], [10.218, 1.119, 8.345], [6.84, 1.623, 2.034], [8.361, 6.978, 0.109], [6.636, 5.879, 9.274], [3.334, 3.287, 9.502], [5.497, 5.502, 7.032], [10.192, 3.025, 6.516], [5.817, 3.253, 8.728], [0.731, 6.84, 7.191], [7.305, 4.253, 5.796], [6.017, 9.97, 0.62], [9.134, 8.609, 8.942], [0.771, 3.466, 9.335], [3.024, 6.442, 2.322]], "Si": [[6.673, 1.561, 8.367], [1.292, 0.617, 8.035], [10.415, 1.631, 1.332], [7.453, 7.77, 3.473], [1.945, 3.278, 10.395], [1.241, 0.635, 3.639], [6.289, 1.053, 0.623], [5.117, 9.362, 4.511], [9.752, 6.808, 6.49], [5.755, 1.648, 3.283], [10.274, 4.851, 3.944]]}}, "run_times": ["melt and quench on the learned potential PET-MAD-S 1.6 (with VASP's single points, to correct its pressure), 6 runs (97 to 102 atoms): 6,036 to 8,901 s each on 4 vCPUs (AMD EPYC, Intel Xeon).", "r²SCAN+rVV10 relaxation in VASP, 6 runs (97 to 102 atoms): 302 to 494 s each on 16 vCPUs (AMD EPYC).", "r²SCAN response to a field in VASP, 4 runs (99 to 102 atoms): 877 to 3,135 s each on 16 vCPUs (AMD EPYC, Intel Xeon).", "r²SCAN+rVV10 force constants in VASP, 4 runs (99 to 102 atoms): 742 to 1,096 s each on 16 vCPUs (AMD EPYC, Intel Xeon).", "r²SCAN+rVV10 elastic constants in VASP, 6 runs (97 to 102 atoms): 700 to 2,122 s each on 16 vCPUs (AMD EPYC, Intel Xeon).", "HSE06 levels in VASP, 4 runs (99 to 102 atoms): 126 to 206 s each on 16 vCPUs (AMD EPYC, Intel Xeon).", "r²SCAN optical spectrum in VASP, 4 runs (99 to 102 atoms): 424 to 728 s each on 16 vCPUs (AMD EPYC, Intel Xeon).", "r²SCAN response to a field in VASP (again, by damped steps, as the Born charges had missed their sum rule) (102 atoms): 994 s on 16 vCPUs (Intel Xeon)."]}